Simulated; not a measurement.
{"formula": "Li2GeO3", "space_group": "Cmc2_1", "property": "point defect", "of": {"defect": "Mg on Li's site"}, "method": {"name": "r²SCAN supercell at one k-point, searched from several starting structures in PBEsol, corrected for its size, and set against HSE06's band edges", "program": "VASP 6.6.1, with our DFT code for the band edges and the permittivity, and pydefect 0.10.1 for the correction"}, "notes": ["Charges from +1 to −1 were calculated, in a supercell of 72 atoms whose images lie 9.6 Å apart. There, at one mean-value k-point, away from Γ, VASP relaxed eleven defect structures with PBEsol, and then, with r²SCAN, the best at each charge that the defect held. A relaxation stops, often at its first step in the second functional, once it is predicted to gain under 4 meV more in the first or 8 meV in the second, and that gain is counted. One that runs out of steps may have up to 50 meV left. The size correction (after Kumagai and Oba) uses a static permittivity of 5.8 to 7.5 by axis.", "The remaining notes are on the crystal's structure and ground state.", "The gap in r²SCAN is typically 20 to 30% too narrow, by our tests."], "caution": "Some of these results are doubtful; see the notes after them.", "values": {"host_band_gap_eV": 5.67, "stable_charges": null, "transition_levels": [{"charges": "+1/0", "above_valence_band_eV": null, "below_conduction_band_eV": null}, {"charges": "0/-1", "above_valence_band_eV": null, "below_conduction_band_eV": null}], "formation_energy_with_fermi_level_at_valence_band_top_eV": {"+1": -3.16, "0": null, "-1": 6.45}, "formation_energy_with_fermi_level_in_mid_gap_eV": -0.33, "growth_for_these_energies": {"favours_the_defect": "most", "chemical_potentials_from_elements_at_0_K_eV": {"Mg": -3.19, "Li": -2.04}, "in_equilibrium_with": ["elemental Ge", "solid Mg₂GeO₄ from the Materials Project", "solid Li₂MgGeO₄ from the Materials Project"]}, "unpaired_electrons": {"+1": 0, "0": 1, "-1": 0}}, "structure": {"cell": {"a": 9.583, "b": 5.449, "c": 4.852}, "sites": [["Li", "8b", 0.1755, 0.158, 0], ["Ge", "4a", 0, 0.3209, 0.4912], ["O", "4a", 0, 0.3655, 0.8621], ["O", "8b", 0.1532, 0.1813, 0.3974]], "relaxed_in": "r²SCAN", "starting_structure": "a measured one from the Crystallography Open Database"}, "ground_state": {"method": "r²SCAN", "program": "our DFT code", "energy_above_hull_meV_per_atom": 5, "magnetic_order": "none"}, "notes_on_the_results": {"notes": ["Aligned by the mean electrostatic potential, HSE06's valence-band top lies 0.84 eV below r²SCAN's, and its conduction-band bottom 0.35 eV above r²SCAN's, whose gap is 4.48 eV with the supercell's settings. Unless it is said below, a deep level stays put while those edges move, so its depth changes by that edge's shift.", "The charges' crossing (+1/−1) lies 4.80 eV above the valence-band top.", "At a charge of +1, it has 4 O at 1.94 to 2.06 Å, where Li had 4 O at 1.93 to 2.13 Å. At a charge of −1, it has 4 O at 1.95 to 1.98 Å, where Li had 4 O at 1.93 to 2.13 Å, and one O atom has moved 1.0 Å away from the defect's site. At a charge of 0 the defect has the localised electron. 36% of its orbital is on one Ge, with 48% in all on four O nearby. The Ge's 4 bonds to O, of 1.73 to 1.83 Å, lengthen by between 0.04 and 0.75 Å. A bond breaks between one Ge and one O, which part from 1.82 to 2.57 Å. A bond forms between one Ge and one O, which close from 3.01 to 2.09 Å.", "The following capture's numbers are only for information, and aren't settled, since the energy of one of its two charges isn't. At a charge of 0 the defect can capture a hole from the valence-band top, which frees 4.56 eV. The atoms then move, by 4.2 amu^½ Å in mass-weighted distance, and give 2.85 eV to phonons, so the emission peaks at 1.72 eV. Of that relaxation, 0.35 eV is the correction for the cell's size, mostly for the ions' polarisation beyond it. The motion and its forces are only those within the cell. By the forces that set off that motion, the phonons' mean energy is 41 meV, and so the Huang–Rhys factor is 70. That makes the band 0.80 eV wide at half its height in the cold, and 0.99 eV at 300 K. The two states' parabolas cross 0.26 eV up, which is the classical barrier to capture without light. Any error in HSE06's gap passes into these energies.", "At a charge of −1 the extra electrons spread widely from each of the search's usual starting structures that settled in PBEsol, whose conduction band lies too low. So four distorted starting structures were relaxed again at a k-point where that band lies 0.61 eV higher. The lowest structure that kept those electrons localised was relaxed in r²SCAN at the usual k-point, and kept them there too.", "At a charge of 0 the electron is loosely trapped. In our tests such ones came out up to 1.1 eV deeper than in HSE06, so that charge's energy and levels aren't settled.", "These numbers aren't settled, and are only for information. The charges that came out stable are +1, 0 and −1. With the Fermi level at the valence-band top, the formation energy came out at 1.40 eV at a charge of 0. A localised carrier's energy is from an orbital of the distorted cell without it, and moves with its band edge from r²SCAN to HSE06. Counted from the valence-band top, the runs put the level (+1/0) at 4.56 eV and the level (0/−1) at 5.05 eV.", "O₂ is taken as no richer than at 1000 K and 1 bar, and all else is at 0 K. With the Fermi level less than 3.16 eV above the valence-band top its energy is below zero, so it would form until it had pushed the Fermi level back.", "Only the nearest neighbours are listed, so longer bonds may be left out. HSE06 often makes so wide a gap too narrow, by a few tenths of an eV or, in the widest, by over 2 eV, so levels may lie further from one edge or both than is given, and one just inside the true gap may be missed. The edges' error also passes into the formation energies of charged states, and of those with a shallow or localised carrier.", "The remaining notes are on the crystal's structure and ground state.", "The crystal lies 5 meV per atom above another structure of this formula, one built by analogy with a form of Li₂SnO₃, in space group C2/c."], "on_the_method": {"known_error": "Twenty donors' levels were 0.15 eV from measured ones on average, but the seven deeper than 0.1 eV were 0.4 off and the worst 1.4; formation energies were 0.5 eV off for Schottky and Frenkel pairs, nearly all in halides, and a like calculation of neutral oxygen vacancies was 0.8 eV off."}}, "run_times": {"this_property": ["Our DFT code, r²SCAN single point (12 atoms, 96 k-points): 5 s on 4 vCPUs (Intel Xeon 6975P-C).", "Our DFT code, HSE06 single point with band energies (12 atoms, 48 k-points, bands at 3 k-points): 31 s on 16 vCPUs (AMD EPYC).", "Our DFT code, r²SCAN single point with band energies (12 atoms, 162 k-points, bands at 4 k-points): 13 s on 4 vCPUs (AMD EPYC).", "Our DFT code, r²SCAN DFPT Γ-point phonons, permittivity and Born charges with their ground state (12 atoms, 96 k-points, further k-points of its own for the field's response): 35 s on 4 vCPUs (AMD EPYC 9R45).", "pydefect, finite-size charge corrections, 18 runs: 2 to 3 s each on 4 vCPUs, summing to 40 s.", "Its runs, timed or not, include those on the perfect crystal, and any on an element, but not those behind its hull of competing phases."]}}